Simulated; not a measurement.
{"formula": "YB2", "space_group": "P6/mmm", "property": "relaxed structure and ground state", "method": {"name": "vdW-DF2", "program": "VASP 6.6.1", "in_general": "The crystal is relaxed with density functional theory in VASP, a plane-wave PAW code, using vdW-DF2, a nonlocal van der Waals functional, with spin. DFT starts from a learned potential's guess (PET-MAD or PET-OMat) where that lies near the starting structure, and from the starting structure too where the guess goes far. A few collinear magnetic orders are tried wherever a moment survives, and the relaxation keeps the starting symmetry unless such an order lowers it. All this is at 0 K, for perfectly ordered crystals, without zero-point energy, spin–orbit coupling or a Hubbard U. VASP gives the energies, forces and stresses, and our own optimiser moves the atoms and the cell, with the stress corrected for the finite cutoff."}, "structure": {"cell": {"a": 3.323, "c": 3.933}, "sites": [["Y", "1a", 0, 0, 0], ["B", "2d", "1/3", "2/3", 0.5]], "relaxed_in": "vdW-DF2", "starting_structure": "a measured one from the Crystallography Open Database", "before_relaxation": {"space_group": "P6/mmm", "cell": {"a": 3.304, "c": 3.846}, "sites": [["Y", "1a", 0, 0, 0], ["B", "2d", "1/3", "2/3", 0.5]]}}, "values": {"volume_Å3_per_atom": 12.54, "density_g_per_cm3": 4.88, "formation_energy_eV_per_atom": -0.495, "band_gap_eV": 0.0, "magnetic_order": "none"}, "measured": ["Measured at an unlisted temperature: a = 3.304 Å and c = 3.846 Å (High Temperatures-High Pressures 22, 453, 1990; COD 1510853). The relaxed volume is 3.4% larger."], "notes_on_the_results": {"notes": ["Relaxed YB₂: space group P6/mmm, 3 atoms in the primitive cell, 12.54 Å³ per atom, 4.88 g/cm³", "Neighbours: Y has 12 B at 2.75 Å and 6 Y at 3.32 Å. B has 3 B at 1.92 Å and 6 Y at 2.75 Å.", "Formation energy: −0.495 eV per atom, from hcp Y (space group P6_3/mmc) and α-rhombohedral B (space group R-3m).", "Magnetism: no moments. No lower state came from starting with parallel spins.", "Band gap (vdW-DF2): none, so it is a metal. The density of states at the Fermi level, averaged over about 0.1 eV, is 0.32 per eV per atom."]}, "run_times": {"this_calculation": ["VASP, vdW-DF2 single point, 3 runs (3 atoms, light settings): from 14 s (800 k-points) to 33 s (135 k-points, spin-polarised) on 16 vCPUs (AMD EPYC), summing to 73 s.", "The learned potential PET-OMat, finite-difference Hessian to precondition DFT's relaxation, 2 runs (3 atoms): 9 s each on 4 vCPUs (Intel Xeon).", "VASP, vdW-DF2 relaxation, 2 runs (3 atoms): 73 s (648 k-points, 4 steps) and 2.0 min (3,584 k-points, 3 steps) on 16 vCPUs (AMD EPYC).", "VASP, vdW-DF2 single point with band energies (3 atoms, 1,440 k-points, bands at 248 k-points): 45 s on 16 vCPUs (AMD EPYC).", "Together these used 85 vCPU-minutes."]}}